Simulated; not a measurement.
{"formula": "Sc2NiAl3", "space_group": "P6_3/mmc", "property": "magnetic moments under pressure", "method": {"name": "r²SCAN, from cells of slightly less and more volume with the shape and atoms relaxed, at 0 K", "program": "dft", "known_error": "In our tests of r²SCAN on three strongly magnetic metals, the net moment's fall with pressure was within 12% of the measured one in two of them, but three times too small in YFe₂, and in 29 crystals whose d ln m/d ln V was 1 or more, another meta-GGA found no magnetic order in half, and typically differed by a factor of two in the rest."}, "caution": "The crystal's structure or ground state is in some doubt; see the notes after the results.", "values": {"log_moment_slope_with_log_volume": 0.82, "hydrostatic_bulk_modulus_GPa": 108}, "structure": {"cell": {"a": 5.289, "c": 8.227}, "sites": [["Sc", "4f", "1/3", "2/3", 0.0616], ["Ni", "2a", 0, 0, 0], ["Al", "6h", 0.8344, 0.6688, 0.25]], "relaxed_in": "r²SCAN", "starting_structure": "a calculated one from the Alexandria database"}, "ground_state": {"method": "r²SCAN", "program": "dft", "energy_above_hull_meV_per_atom": 13, "magnetic_order": "ferromagnetic", "kind_of_order_is_decided_in_this_method": false}, "notes_on_the_results": {"notes": ["With 2% less and more volume (steps of 0.02 in ln V), and the shape and atoms relaxed, in the same magnetic order, the pressure changes by +2.24 and −2.07 GPa, which is a bulk modulus of 108 GPa. Each 1% of volume changes a by 0.35% and c by 0.30%.", "The integral of the spin density's size, which is 0.18 μB per atom, changes by −1.70% when squeezed and by +1.58% when stretched, so d ln m/d ln V is 0.82. The net moment changes by −0.013 and +0.011 μB per formula unit.", "The remaining notes are on the crystal's structure and ground state.", "The magnetic order is undecided, since the lowest states are too close to rank with confidence. DFT often gives a metal weak moments that the real one lacks, so this one's may not be real."]}, "run_times": {"this_property": ["r²SCAN relaxation in a fixed cell, 5 runs (12 atoms, 600 k-points, spin-polarised): from 16 s (2 steps) to 25 s (3 steps) on 16 vCPUs (AMD EPYC), summing to 1.8 min."]}}